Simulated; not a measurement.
{"formula": "Y2CO", "space_group": "R-3m", "property": "relaxed structure and formation energy", "method": {"name": "r²SCAN", "program": "dft", "known_error": "On compounds other than oxides and halides in our tests, it missed measured formation enthalpies by 0.06 eV per atom and volumes by 1.6% on average. Its competing phases and elements may have used any of our builds. Put on one zero, their energies agreed within 0.13 meV per atom in nine of ten, but about one magnetic run in fifty ended in another state."}, "notes": ["A learned potential took the relaxation's first steps, and DFT finished it. No distortion of lower symmetry was looked for, except any that an order of spins or orbitals brings, so the crystal may be unstable against one.", "The hull is built from a list of measured and predicted phases of these elements, in the same method. Most of those were relaxed by a learned potential and then loosely by DFT, which in a few left the potential's cell as it was.", "In our tests the cohesive energies of 22 transition metals missed by 0.4 eV per atom on average, and a compound carries its elements' errors in proportion.", "The formation energy is relative to hcp Y (ferromagnetic in r²SCAN, unlike the real metal; the moments lower that metal by about 40 meV per Y atom), graphite and O₂ molecules."], "caution": "Some of these results are doubtful; see the notes after them.", "values": {"formation_energy_eV_per_atom": -1.948, "energy_above_hull_meV_per_atom": 8, "cohesive_energy_eV_per_atom": 6.62, "band_gap_eV": 0.0, "states_at_fermi_level_per_eV_per_atom": 0.02, "unenhanced_sommerfeld_coefficient_mJ_per_K2_per_mol_of_atoms": 0.05, "density_g_per_cm3": 5.57, "volume_Å3_per_atom": 15.33, "magnetic_order": "none", "dimensions_of_bonding": 3, "is_polar": false, "nearest_neighbours_Å": {"Y–C": 2.46, "Y–O": 2.51}, "neighbours": {"Y": "3 C at 2.46 Å and 3 O at 2.51 Å [YC₃O₃ octahedron]", "C": "6 Y at 2.46 Å", "O": "6 Y at 2.51 Å"}, "shortest_distances_of_other_pairs_Å": {"Y–Y": 3.42}, "lowest_mixture_of_other_formulas": [{"formula": "Y3CO2", "space_group": "Immm", "share_of_atoms": 0.75, "formation_energy_eV_per_atom": -2.398, "structure_is_from": "Alexandria"}, {"formula": "Y3C4", "space_group": "P4/mnc", "share_of_atoms": 0.175, "formation_energy_eV_per_atom": -0.475, "structure_is_from": "the Materials Project"}, {"formula": "Y2C", "space_group": "R-3m", "share_of_atoms": 0.075, "formation_energy_eV_per_atom": -0.418, "structure_is_from": "the Materials Project"}], "energy_above_that_mixture_meV_per_atom": -35}, "structure": {"cell": {"a": 3.523, "c": 17.115}, "sites": [["Y", "6c", 0, 0, 0.2529], ["C", "3a", 0, 0, 0], ["O", "3b", 0, 0, 0.5]], "relaxed_in": "r²SCAN", "before_relaxation": {"source": "a calculated one, made by putting other elements into a structure from the Materials Project or the Crystallography Open Database and relaxing it with the learned potential PET-OMat", "space_group": "R-3m", "cell": {"a": 3.524, "c": 17.208}, "sites": [["Y", "6c", 0, 0, 0.253], ["C", "3a", 0, 0, 0], ["O", "3b", 0, 0, 0.5]]}}, "notes_on_the_results": {"notes": ["The states at the Fermi level are averaged over about 0.1 eV. Its bands overlap so little that this average may be what gives it most of them, so they and the Sommerfeld coefficient are only rough.", "Through its 3 C and 3 O, Y shares edges with 12 Y, and corners with 6 Y (Y–C/O–Y 180°).", "The crystal lies 8 meV per atom above another structure of this formula, one from Alexandria in space group C2/c. That structure has a formation energy of −1.955 eV per atom and 15.3 Å³ per atom, and is listed with 16 atoms in its primitive cell. On its own mesh of k-points, that structure's gap is zero in r²SCAN.", "The relaxed crystal is itself among the listed phases, one built by analogy with a form of Sc₂CO.", "No lower state came from starting with parallel spins.", "Any gap is under 0.05 eV, as the valence and conduction bands touch or nearly do.", "Its bands, in r²SCAN, touch or overlap only slightly, and that functional can close a real gap."]}, "run_times": {"relaxation_and_ground_state": ["r²SCAN single point, 4 runs (4 atoms): from 6 s (196 k-points, spin-polarised) to 8 s (500 k-points, spin-polarised, light settings) on 4 vCPUs (AMD EPYC), summing to 27 s.", "r²SCAN relaxation, 2 runs (4 atoms): 7 s (256 k-points, 5 steps) and 8 s (784 k-points, 4 steps) on 4 vCPUs (AMD EPYC).", "r²SCAN relaxation (4 atoms, 4,000 k-points, 2 steps): 7 s on 16 vCPUs (AMD EPYC).", "r²SCAN single point with band energies, 2 runs (4 atoms, 864 k-points): 6 s (bands at 8 k-points) and 9 s (bands at 396 k-points) on 4 vCPUs (AMD EPYC).", "r²SCAN single point with band energies (4 atoms, 864 k-points, bands at 1,258 k-points): 10 s on 16 vCPUs (AMD EPYC).", "Together these used 8.3 vCPU-minutes."]}}